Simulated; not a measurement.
{"formula": "Ag2Pt3O8", "space_group": "C2/m", "property": "magnetic ground state among collinear orders", "method": {"name": "r²SCAN", "program": "dft", "known_error": "On oxides and halides that come out as metals without a U in our tests, it told rightly whether a magnet has a net moment or is an antiferromagnet in 25 of 44, and gave moments to 32 of 38 that have no magnetic order. Its competing phases and elements may have used one too. Put on one zero, their energies agreed within 0.13 meV per atom in nine of ten, but about one magnetic run in fifty ended in another state."}, "notes": ["The moments are spins alone, and a site's is that within a sphere whose radius is about 0.4 of its atom's shortest bond.", "A label such as Pt1 counts that element's sites, in the structure's order.", "The values with spin–orbit coupling rest on a further run, with no atom moved and the spins started along c. All the others leave it out.", "Without a U, r²SCAN can turn an insulating oxide or halide with moments into a metal.", "r²SCAN can give a metal moments that are too large, or that the real one lacks, and can choose the wrong order."], "caution": "Some of these results are doubtful; see the notes after them.", "values": {"magnetic_order": "ferromagnetic", "kind_of_order_is_decided_in_this_method": false, "net_moment_μB_per_formula_unit": 1.99, "magnetisation_T": 0.14, "site_moments_μB": {"Ag": 0.23, "Pt1": 0.07, "Pt2": 0.14, "O2": 0.16, "O3": 0.18}, "spin_polarisation_at_fermi_level_percent": -41, "whole_band_gap_of_the_insulating_spin_eV": 1.84, "with_spin_orbit": {"sizes_of_spin_moments_μB": {"Ag": 0.21, "O": {"from": 0.0, "to": 0.16}}, "net_spin_moment_μB_per_formula_unit": 1.81}, "without_it_on_the_same_k_points": {"sizes_of_spin_moments_μB": {"Ag": 0.23, "O": {"from": 0.0, "to": 0.18}}, "net_spin_moment_μB_per_formula_unit": 1.99}, "list_of_orders": [{"order": "spins opposed in all of the Ag–Ag pairs at 5.00 Å", "energy_meV_per_magnetic_atom": -0.3}, {"order": "parallel spins", "energy_meV_per_magnetic_atom": 0}, {"order": "no moments", "energy_meV_per_magnetic_atom": 11.7}]}, "structure": {"cell": {"a": 10.729, "b": 6.199, "c": 5.293, "beta": 106.09}, "sites": [["Ag", "4i", 0.2929, 0, 0.8846], ["Pt", "2a", 0, 0, 0], ["Pt", "4h", 0, 0.2537, 0.5], ["O", "4i", 0.0961, 0, 0.3897], ["O", "4i", 0.3977, 0, 0.5708], ["O", "8j", 0.1066, 0.2202, 0.8722]], "relaxed_in": "r²SCAN", "starting_structure": "a calculated one from the Alexandria database"}, "ground_state": {"method": "r²SCAN", "program": "dft", "energy_above_hull_meV_per_atom": 50}, "notes_on_the_results": {"notes": ["By their coarse meshes of k-points, the list's energies can be several meV off.", "The polarisation is averaged over about 0.1 eV, and is negative since it favours the minority spin.", "The magnetic order is undecided, since the lowest states are too close to rank with confidence. One of them has opposed spins and no net moment, and the values are for another.", "No state is clearly lower than this one, of those found from ten collinear starts. The list's distances and energies, per magnetic atom, are from rougher runs with fewer k-points, on the structure relaxed from parallel spins. With the two compared states relaxed and with the full k-points, the best other state lies 0.3 meV per magnetic atom lower. That is so slight that parallel spins are shown by convention. The atoms that count as magnetic here are all of the Ag and 2/3 of the Pt.", "It is a half-metal, with its gap in the majority spin. The polarisation's average reaches an edge of that gap, so the polarisation isn't a half-metal's 100% in the other spin, and the crystal may only be near one.", "Spin–orbit coupling takes the ground state's density of states at the Fermi level from 0.22 to 0.28 per eV per atom."]}}